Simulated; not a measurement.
{"formula": "V3MoS8", "space_group": "Cm", "property": "lattice thermal conductivity", "of": {"temperature_K": 300}, "method": {"name": "the phonons' Boltzmann equation with three-phonon, four-phonon and isotope scattering but none by electrons or spins, and wave-like tunnelling between branches, on forces from r²SCAN+rVV10", "program": "The DFT code, phono3py 4.13 and FourPhonon 1.3, with our own scripts for the force constants", "known_error": "In our test on six metals, against the lattice's part in published calculations that have the electrons' scattering, three came within 15% and three were about 2 to 4 times too high, and four carbides and nitrides that we checked for their high values were 4 to 9 times too high."}, "notes": ["The conductivity is a mean over directions, for the perfect lattice as it is at 0 K, whether or not that survives to this temperature.", "The force constants were fitted to the forces in 128 randomly displaced supercells, without the long-range forces of Born charges, which need a gap.", "Across weak bonds the value is the least sure: in three layered crystals, other random supercells moved it by 11 to 24%, and the ratio of the best direction to the worst by up to 37%.", "The forces are those of the ferromagnetic state that was calculated, at 0 K. Heat that the spins carry is left out, and so is their scattering of phonons. That scattering would lower the lattice's part, above all where the spins are disordered.", "The strongest bonds set the cubic forces' share, which says little of a loosely held atom.", "The carriers' medians are weighted by the heat that each mode carries, and that of the free path needn't be the product of the other two. These medians follow whichever modes still carry the heat, so more scattering can raise them.", "The carriers' speed along a direction is only its part that way, and the figures that name no direction are of the mean.", "Branches are counted from the lowest at each wavevector.", "The phonons' mesh has 810 wavevectors, and a listed mode's share of the heat is that of all its equivalent wavevectors together. The modes nearest Γ also stand for the longer waves that the mesh misses, so their shares, and those of the lowest frequencies, depend on the mesh.", "Tunnelling between branches is in the conductivity, and is left out of the shares of the heat and of the medians.", "The grains' walls are taken to scatter every phonon. The values by axis within one grain include tunnelling.", "The crystal is taken as perfectly ordered, and any mixing of its elements on one kind of site, as in a solid solution, would usually lower the conductivity, and greatly if their masses differ widely.", "An element's sites are numbered in the order in which the structure lists them.", "The heat capacity and the diffusivity too are the vibrations' alone.", "The supercells' electrons are smeared by 0.2 eV, which weakens any anomaly that comes from the Fermi surface.", "Wavevectors q are in the reciprocal axes of the conventional cell.", "The remaining notes are on the crystal's structure and ground state.", "Without a U, r²SCAN+rVV10 can turn an insulating sulfide or selenide with moments into a metal, as r²SCAN did GaV₄S₈ in our tests, though most such metals had no gap in HSE06 either.", "r²SCAN+rVV10 can give a metal moments that are too large, or that the real one lacks, and can choose the wrong order."], "caution": "The crystal's structure or ground state is in some doubt; see the notes after the results.", "structure": {"cell": {"a": 24.151, "b": 3.174, "c": 5.515, "beta": 94.37}, "sites": [["V", "2a", 0, 0, 0], ["V", "2a", 0.2506, 0, 0.7456], ["V", "2a", 0.5001, 0, 0.5], ["Mo", "2a", 0.7506, 0, 0.2528], ["S", "2a", 0.0616, 0, 0.3535], ["S", "2a", 0.1879, 0, 0.0574], ["S", "2a", 0.3134, 0, 0.0993], ["S", "2a", 0.4388, 0, 0.8125], ["S", "2a", 0.5615, 0, 0.8537], ["S", "2a", 0.6885, 0, 0.5696], ["S", "2a", 0.8129, 0, 0.611], ["S", "2a", 0.9388, 0, 0.3129]], "relaxed_in": "r²SCAN+rVV10", "starting_structure": "a guess, made by putting other elements into another crystal's structure, and relaxing or resizing it with learned potentials"}, "values": {"conductivity_W_per_m_K": 34, "conductivity_by_axis_W_per_m_K": {"a": 2.0, "b": 56, "c": 46}, "principal_conductivities_W_per_m_K": [1.8, 46, 56], "isotopically_pure_conductivity_W_per_m_K": 36, "conductivity_in_100_nm_grains_W_per_m_K": 18, "conductivity_by_axis_within_one_100_nm_grain_W_per_m_K": {"a": 0.86, "b": 30, "c": 24}, "frequency_below_which_heat_is_carried_in_100_nm_grains_cm-1": {"50%": 123, "90%": 225}, "percent_of_heat_by_the_lowest_three_branches_in_100_nm_grains": 33, "lattice_thermal_diffusivity_mm2_per_s": 17, "isochoric_heat_capacity_MJ_per_m3_K": 2.01, "heat_carriers": {"median_free_path_nm": 78, "median_speed_km_per_s": 3.7, "median_lifetime_ps": 17, "percent_of_heat_capacity_that_carries_half_the_heat": 3.8}, "heat_carriers_along_the_best_direction": {"median_speed_km_per_s": 3.3, "median_lifetime_ps": 17, "percent_of_heat_capacity_that_carries_half_the_heat": 2.7}, "heat_carriers_along_the_worst_direction": {"median_speed_km_per_s": 1.8, "median_lifetime_ps": 55, "percent_of_heat_capacity_that_carries_half_the_heat": 0.1}, "frequency_below_which_heat_is_carried_cm-1": {"50%": 103, "90%": 198}, "percent_of_heat_by_frequency_cm-1": {"0 to 50": 16, "50 to 75": 19, "75 to 100": 14, "100 to 125": 14, "125 to 150": 14, "150 to 175": 8, "175 to 200": 6, "200 to 225": 3, "225 to 250": 2, "over 250": 4}, "percent_of_heat_by_branch": {"1": 10, "2": 13, "3": 11, "4": 13, "5": 16, "6": 14, "7 to 36": 23}, "modes_that_carry_the_most_heat": [{"branch": 4, "at": "q = (0, 0, 1/9)", "equivalent_wavevectors": 2, "frequency_cm-1": 46, "speed_km_per_s": 6.8, "lifetime_ps": 68, "percent_of_heat": 1.0}, {"branch": 4, "at": "q = (1/3, 1/15, 0)", "equivalent_wavevectors": 4, "frequency_cm-1": 49, "speed_km_per_s": 6.0, "lifetime_ps": 52, "percent_of_heat": 1.0}, {"branch": 5, "at": "q = (0, 1/15, 1/9)", "equivalent_wavevectors": 4, "frequency_cm-1": 66, "speed_km_per_s": 6.5, "lifetime_ps": 39, "percent_of_heat": 0.9}, {"branch": 2, "at": "q = (1/3, 1/15, 0)", "equivalent_wavevectors": 4, "frequency_cm-1": 30, "speed_km_per_s": 4.4, "lifetime_ps": 83, "percent_of_heat": 0.9}, {"branch": 4, "at": "q = (0, 1/15, 0)", "equivalent_wavevectors": 2, "frequency_cm-1": 48, "speed_km_per_s": 6.3, "lifetime_ps": 59, "percent_of_heat": 0.8}, {"branch": 5, "at": "q = (1/3, 1/15, −1/9)", "equivalent_wavevectors": 4, "frequency_cm-1": 67, "speed_km_per_s": 6.4, "lifetime_ps": 41, "percent_of_heat": 0.8}, {"branch": 4, "at": "q = (1/3, 0, 1/9)", "equivalent_wavevectors": 2, "frequency_cm-1": 47, "speed_km_per_s": 6.6, "lifetime_ps": 66, "percent_of_heat": 0.7}, {"branch": 5, "at": "q = (1/3, 1/15, 1/9)", "equivalent_wavevectors": 4, "frequency_cm-1": 67, "speed_km_per_s": 6.4, "lifetime_ps": 38, "percent_of_heat": 0.7}], "heat_capacity_weighted_anharmonic_linewidth_percent_of_frequency": 0.46, "cubic_forces_at_classical_thermal_displacements_percent_of_harmonic": 13, "four_phonon_percent_of_heat_carrying_phonons_scattering": 3, "tunnelling_percent_of_conductivity": 1}, "ground_state": {"method": "r²SCAN+rVV10", "program": "dft", "energy_above_hull_meV_per_atom": 26, "magnetic_order": "ferromagnetic", "kind_of_order_is_decided_in_this_method": false}, "notes_on_the_results": {"notes": ["The direction of the lowest principal value lies along the normal to b and c.", "In r²SCAN+rVV10 the crystal has no gap, or one of under 0.1 eV. Heat that electrons carry, which is most of a good metal's, is left out, and so is their scattering of phonons. In our test, InAs, InSb and black phosphorus, whose calculated gaps are under 0.1 eV, came within 13% of their measured conductivities. Cu, TiC and θ-TaN came within 15% of the lattice's part in published calculations that have that scattering, but W was 4 times as high. Al was about 2 to 3.5 times as high as published even without it. TiN, HfN, TaC and NbC, which were checked for their high values, were 4 to 9 times as high as published lattice parts.", "The conductivity would be 4% higher without four-phonon scattering, and 12% lower in the relaxation-time approximation.", "Our own correction for the longest sound waves, which phono3py's mesh samples poorly, gives 5% of the conductivity.", "By the fitted force constants, the lowest optical mode at Γ is 33 cm⁻¹, with 51% of its kinetic energy on S, 33% on V (12% on V1 and 12% on V3) and 16% on Mo; and the lowest mode of the waves that double the cell, at the zone-boundary point q = (1, 0, 0), is 22 cm⁻¹, moving the atoms mostly along b, with 47% of its kinetic energy on S (11% on S3 and 11% on S2), 34% on Mo and 19% on V (18% on V2). Under 40 cm⁻¹ the fit can be off by tens of cm⁻¹, and can hide a weak instability. A mode can be low because its atoms are heavy, so these shares needn't show which atom is held most loosely.", "A separate calculation of its harmonic spectrum, by frozen waves, found no imaginary mode at its own wavevectors.", "The remaining notes are on the crystal's structure and ground state.", "The magnetic order is undecided, since the lowest states are too close to rank with confidence."]}, "run_times": {"this_property": ["Drawing of randomly displaced supercells: 1 s on 4 vCPUs (AMD EPYC).", "r²SCAN+rVV10 single point, 146 runs (spin-polarised): from 36 s (48 atoms, 18 k-points) to 5.9 min (60 atoms, 48 k-points) on 16 vCPUs, summing to 3.8 h.", "phono3py and FourPhonon, phonon Boltzmann transport with three-phonon scattering and randomly sampled four-phonon processes, after a fit of force constants to given forces (12 atoms, 810 three-phonon q-points): 10 min on 16 vCPUs (AMD EPYC).", "Together these used 63 vCPU-hours."]}}